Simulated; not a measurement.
{"formula": "IrAl5", "space_group": "I4/mcm", "property": "orbital make-up of the electronic states", "method": {"name": "r²SCAN, with Löwdin's projections of the states", "program": "our DFT code", "known_error": "In our tests on 61 crystals, our DFT code and VASP agreed within 0.05 eV on a centre and 1 point on a share nine times in ten, but another choice of orbitals often changes a share by 10 to 60% of itself, and typically moves a centre by 0.1 eV, or by 0.3 for an early metal's d and 0.7 for a metal's p."}, "notes": ["Our DFT code projects the states on free atoms' orbitals, made orthogonal by Löwdin's method, and our own script averages over energy, so counts and shares are approximate.", "A shell's centre is the mean energy of the middle 80% of its filled states, over all its element's atoms, and its marks are the means around their 10% and 90% points. Its count includes its share of the bonds, so a formally empty shell has one too.", "Energies are from the Fermi level, and states are counted down to −12 eV, or −17 for Al 3p. A shell may have gaps between its marks, so its centre is a mean and needn't be a level. Weight in a distant band can pull a mark far out, and the centre too.", "Densities of states are of both spins, and are converged to about 5%, except beside narrow peaks and in dips. Those at the Fermi level are averaged over about 0.1 eV, so beside a steep edge they take in its tail.", "The rest of the states lies in shells that aren't named, such as most elements' outer s, or in no orbital, as between the atoms. Most metals' empty p shells aren't projected on, so their neighbours' counts and shares take in part of that weight.", "These states are calculated without spin–orbit coupling, which would split Ir 5d."], "structure": {"cell": {"a": 6.421, "c": 9.661}, "sites": [["Ir", "4a", 0, 0, 0.25], ["Al", "4c", 0, 0, 0], ["Al", "16l", 0.153, 0.653, 0.145]], "relaxed_in": "r²SCAN", "starting_structure": "a calculated one from the Alexandria database"}, "values": {"filled_shells": {"Ir 5d": {"electrons_per_atom": 8.2, "centre_eV": -3.9, "lower_mark_eV": -5.8, "upper_mark_eV": -1.7}, "Al 3p": {"electrons_per_atom": 2.1, "centre_eV": -3.92, "lower_mark_eV": -8.2, "upper_mark_eV": -0.8}}, "states_at_the_fermi_level_per_eV_per_atom": 0.26, "mean_states_per_eV_per_atom_in_ranges_from_the_fermi_level": {"−1.5 to 0 eV": 0.38, "−0.3 to 0 eV": 0.3, "0 to 0.3 eV": 0.2, "0 to 1.5 eV": 0.22}, "shares_at_the_fermi_level_percent": {"Al 3p": 63, "Ir 5d": 8, "the rest": 30}, "states_at_the_fermi_level_per_eV_per_atom_of_its_element": {"Ir 5d": 0.12, "Al 3p": 0.19}}, "ground_state": {"method": "r²SCAN", "program": "our DFT code", "energy_above_hull_meV_per_atom": 10, "magnetic_order": "none"}, "notes_on_the_results": {"notes": ["Within 1.5 eV of the Fermi level the density of states, per eV and atom and averaged over about 0.1 eV, is highest (0.49) at the lower end of that range. Within 1.5 eV of the Fermi level it is lowest (0.16) at +0.80 eV."]}, "run_times": {"this_property": ["Our DFT code, r²SCAN single point with density of states (12 atoms, 8×8×8 k-mesh, 14×14×14 k-mesh for the density of states): 14 s on 16 vCPUs (AMD EPYC)."]}}